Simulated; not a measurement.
{"formula": "V2Cr4Ge3C3", "space_group": "C2/c", "property": "plasma frequency and Fermi velocity", "method": {"name": "r²SCAN", "program": "The DFT code and BoltzTraP2 26.3.1", "known_error": "In our tests on 28 metals, its plasma frequencies missed the measured ones by 13% in the median and were mostly too high, most of all in the magnets Fe and FeSn, at 1.7 and 2.6 times the measured."}, "notes": ["BoltzTraP2 interpolated the bands from 1530 irreducible k-points. The sums over the Fermi surface are at 300 K, without spin–orbit coupling. The plasma frequency is Drude's, unscreened. All electrons are taken to have one mean free path λ, which isn't calculated. Correlations that make electrons heavier are left out.", "These are the figures of the magnetic order that is given, and can change much with that order.", "The remaining notes are on the crystal's structure and ground state.", "r²SCAN puts the magnetic metals Cr, Fe and Co too low in energy beside many of their compounds, so one that has been made can seem unstable, most of all where that element is among its competing phases.", "r²SCAN can give a metal moments that are too large, or that the real one lacks, and can choose the wrong order."], "caution": "The crystal's structure or ground state is in some doubt; see the notes after the results.", "structure": {"cell": {"a": 8.931, "b": 5.167, "c": 12.318, "beta": 104.05}, "sites": [["V", "8f", 0.0527, 0.0837, 0.9081], ["Cr", "8f", 0.1123, 0.4167, 0.0873], ["Cr", "8f", 0.2207, 0.4163, 0.4129], ["Ge", "4e", 0, 0.5715, 0.25], ["Ge", "8f", 0.1727, 0.0893, 0.25], ["C", "4c", 0.25, 0.25, 0], ["C", "8f", 0.0826, 0.2476, 0.5]], "relaxed_in": "r²SCAN", "starting_structure": "a calculated one from the Open Quantum Materials Database"}, "values": {"plasma_frequency_eV": 2.11, "rms_fermi_velocity_1e5_m_per_s": 1.6, "resistivity_times_mean_free_path_1e-16_ohm_m2": 18.9, "lowest_plasma_frequency_eV": 1.63, "highest_plasma_frequency_eV": 2.32, "resistivity_times_mean_free_path_along_best_axis_1e-16_ohm_m2": 15.6, "resistivity_times_mean_free_path_along_worst_axis_1e-16_ohm_m2": 32.9}, "ground_state": {"method": "r²SCAN", "program": "dft", "energy_above_hull_meV_per_atom": 29, "magnetic_order": "antiferromagnetic", "kind_of_order_is_decided_in_this_method": false}, "notes_on_the_results": {"notes": ["The plasma frequency is 2.32 eV along b, 2.30 along a and 1.63 normal to the ab plane, with a root mean square of 2.11. On their own k-mesh, these sums have 0.76 states per eV and atom at the Fermi level.", "The resistivity times λ is 15.6 × 10⁻¹⁶ Ω m² along b, 15.7 at 2° from a and 32.9 at 2° from the normal to the ab plane, with a harmonic mean of 18.9.", "The remaining notes are on the crystal's structure and ground state.", "The magnetic order is undecided, since the lowest states are too close to rank with confidence.", "Against the structure on which the magnetic orders were first compared, the lowest one's relaxation strains the crystal by up to 3.1% and shifts atoms by up to 0.05 Å."]}, "run_times": {"this_property": ["r²SCAN single point with band energies, 11 runs (24 atoms, 300 k-points, spin-polarised): from 2.2 min (bands at 213 k-points) to 5.5 min (bands at 383 k-points) on 16 vCPUs, summing to 39 min.", "BoltzTraP2, band interpolation and Boltzmann transport, 4 runs (24 atoms, 20 bands): from 7 s (213 irreducible k-points) to 17 s (1,530 irreducible k-points) on 4 vCPUs (Intel Xeon), summing to 40 s.", "Together these used 10 vCPU-hours."]}}